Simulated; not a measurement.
{"formula": "Zn4TeSe3", "space_group": "P-43m", "property": "self-trapping of a carrier as a small polaron", "of": {"carrier": "electron"}, "method": {"name": "r²SCAN+rVV10 supercell at one k-point, searched from several distortions in PBEsol, with the carrier's self-interaction avoided by taking its energy from an orbital of the distorted, neutral cell and its forces from a run with a twentieth of it, and corrected for the cell's size", "program": "VASP 6.6.1, with our DFT code for the permittivities, and pydefect 0.10.1 for the correction", "known_error": "In 34 cases in oxides and halides, of which only three were free holes, it agreed with measurement on whether a carrier traps itself."}, "notes": ["A starting distortion around a single atom was calculated for Zn, and for no other element.", "The values leave out spin–orbit coupling.", "The remaining notes are on the crystal's structure and ground state.", "The gap in r²SCAN+rVV10 is typically 20 to 30% too narrow, by our tests.", "With spin–orbit coupling a gap in r²SCAN+rVV10 is usually too narrow, so it needn't be nearer the real one than the gap without."], "values": {"trapping_energy_eV": 0.0}, "structure": {"cell": {"a": 5.754}, "sites": [["Zn", "4e", 0.2591, 0.2591, 0.2591], ["Te", "1a", 0, 0, 0], ["Se", "3c", 0, 0.5, 0.5]], "relaxed_in": "r²SCAN+rVV10", "starting_structure": "an ordered model of a disordered alloy, made by putting other elements into a structure from the Materials Project or the Crystallography Open Database and relaxing it with the learned potential PET-OMat"}, "ground_state": {"method": "r²SCAN+rVV10", "program": "our DFT code", "energy_above_hull_meV_per_atom": 20, "magnetic_order": "none"}, "notes_on_the_results": {"notes": ["The supercell has 48 atoms, and its images lie 10.0 Å apart. In that cell, at one mean-value k-point, away from Γ, VASP relaxed two starting distortions with PBEsol, in which none bound the electron, and then the likeliest that hadn't stayed localised with r²SCAN+rVV10. In r²SCAN+rVV10, at that k-point, the undistorted cell's lowest empty orbital is 50% on Zn and 48% on Se, counting only what lies within spheres about the atoms, which would miss much of it if it is s-like.", "No self-trapped electron was found. Held on and around one Zn (one with 3 Se and 1 Te neighbours), it costs 1.27 eV more than a free electron at the conduction-band bottom, and is on the verge of spreading out. So the trapping energy is given as 0. A large polaron, wider than the cell, isn't ruled out."]}, "run_times": {"this_property": ["Our DFT code, r²SCAN single point, 2 runs (8 atoms): 8 s (54 k-points) and 8 s (256 k-points) on 4 vCPUs (AMD EPYC).", "Our DFT code, r²SCAN single point with band energies, 2 runs (8 atoms, 54 k-points): 7 s (bands at 3 k-points) and 10 s (bands at 36 k-points) on 4 vCPUs (AMD EPYC).", "Our DFT code, r²SCAN DFPT Γ-point phonons, permittivity and Born charges with their ground state (8 atoms, 5×5×5 k-mesh, 7×7×7 k-mesh for the density and further k-points of its own for the field's response): 40 s on 16 vCPUs (AMD EPYC).", "pydefect, finite-size charge corrections, 2 runs: 4 to 6 s each on 4 vCPUs (AMD EPYC)."]}}